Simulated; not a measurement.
{"formula": "InAlN2", "space_group": "Pna2_1", "property": "point defect", "of": {"defect": "interstitial H"}, "method": {"name": "DD-RSH-CAM supercell at one k-point, with the atoms held where r²SCAN left them after a search in PBEsol, and corrected for its size", "program": "VASP 6.6.1, with our DFT code for the band gap and the permittivities, and pydefect 0.10.1 for the correction", "known_error": "Hydrogen's levels were 0.13 eV from measured ones on average in eight semiconductors."}, "notes": ["Charges from +1 to −1 were calculated, in a supercell of 64 atoms whose images lie 10.3 Å apart. There, at one mean-value k-point, away from Γ, VASP relaxed twelve defect structures with PBEsol, and then, with r²SCAN, the best at each charge that the defect held. A relaxation stops, often at its first step in the second functional, once it is predicted to gain under 4 meV more in the first or 8 meV in the second, and that gain is counted. One that runs out of steps may have up to 50 meV left. The size correction (after Kumagai and Oba) uses a static permittivity of 9.7 to 11.2 by axis.", "VASP then ran DD-RSH-CAM on four of the defect's structures and on the perfect cell, with the atoms held. Those are the states that were stable in r²SCAN or might become so, and the hybrid hasn't tested any other charge. The valence-band top is the perfect cell's highest level, moved by r²SCAN's step from its k-point to the true top, and the gap of 3.2 eV is DD-RSH-CAM's by our DFT code. DD-RSH-CAM's share of exact exchange falls from 100% at short range to 18% at long range, which is the inverse of the crystal's electronic permittivity, and is half way between at 0.4 Å.", "Only its likeliest places were calculated, so a lower one may have been missed. Only the nearest neighbours are listed, so longer bonds may be left out.", "A shallow level's depth isn't the hybrid's own, since the model takes its mass and permittivity from the study in r²SCAN.", "The remaining notes are on the crystal's structure and ground state.", "The gap in r²SCAN is typically 20 to 30% too narrow, by our tests."], "caution": "Some of these results are doubtful; see the notes after them.", "structure": {"cell": {"a": 5.714, "b": 6.646, "c": 5.359}, "sites": [["In", "4a", 0.0908, 0.1235, 0], ["Al", "4a", 0.0761, 0.6256, 0.0028], ["N", "4a", 0.0596, 0.6032, 0.3545], ["N", "4a", 0.1042, 0.147, 0.4061]], "relaxed_in": "r²SCAN", "starting_structure": "a calculated one from the Materials Project"}, "values": {"host_band_gap_eV": 3.18, "stable_charges": [1, 0], "transition_levels": [{"charges": "+1/0", "above_valence_band_eV": 3.15, "below_conduction_band_eV": 0.03, "kind": "shallow donor"}]}, "ground_state": {"method": "r²SCAN", "program": "our DFT code", "energy_above_hull_meV_per_atom": 14, "magnetic_order": "none"}, "notes_on_the_results": {"notes": ["As the Fermi level rises through the gap, the defect's charge goes from +1 to 0. (+1/0) is shallow: no deeper state of its electron was found, and a hydrogen-like model with a calculated band mass of 0.23 free-electron masses binds it by roughly 0.03 eV. No negative state was found to be stable in the gap (though the crossing (+1/−1) lies only 0.25 eV inside the conduction band).", "Counting from the valence-band top, the study from r²SCAN's energies, in HSE06's gap of 2.8 eV, has (+1/0) shallow, about 0.03 eV from the conduction-band bottom by a hydrogen-like model.", "At a charge of +1, it has 1 N at 1.04 Å.", "These further numbers aren't settled. Another state at a charge of 0 isn't counted, since some of the charge is in a band. If it is counted, then by DD-RSH-CAM's own states, at +1, 0 and −1, (+1/0) lies 0.58 eV inside the conduction band. The energy of so spread an electron depends on the cell. At its one k-point, the perfect crystal's lowest empty level lies 1.19 eV above the conduction-band bottom, and the electron gains up to 0.35 eV by exchange with itself."]}, "run_times": {"this_property": ["Our DFT code, r²SCAN DFPT permittivity and Born charges with their ground state (16 atoms, 72 k-points, further k-points of its own for the field's response): 30 s on 16 vCPUs (AMD EPYC).", "Our DFT code, RPA@r²SCAN dielectric matrix at one q-point with its ground state (16 atoms, 2 k-points, 849 empty bands, 150 eV screening cutoff): 7 s on 16 vCPUs (AMD EPYC).", "Our DFT code, DD-RSH-CAM single point (16 atoms, 54 k-points): 83 s on 16 vCPUs (Intel Xeon).", "Our DFT code, DD-RSH-CAM's screened stand-in single point with band energies (16 atoms, 54 k-points, bands at 2 k-points): 67 s on 16 vCPUs (AMD EPYC).", "Our DFT code, r²SCAN single point (16 atoms, 48 k-points): 12 s on 4 vCPUs (Intel Xeon 6975P-C).", "Our DFT code, HSE06 single point with band energies (16 atoms, 54 k-points, bands at 2 k-points): 54 s on 16 vCPUs (AMD EPYC).", "Our DFT code, r²SCAN single point with band energies (16 atoms, 108 k-points, bands at 4 k-points): 10 s on 4 vCPUs (AMD EPYC 9R45).", "Our DFT code, r²SCAN DFPT Γ-point phonons, permittivity and Born charges with their ground state (16 atoms, 72 k-points, further k-points of its own for the field's response): 5 s on one H100 GPU.", "pydefect, finite-size charge corrections, 15 runs: 1 to 3 s each on 4 vCPUs, summing to 31 s.", "Its runs, timed or not, include those on the perfect crystal, and the semilocal search for the defect's structures."]}}